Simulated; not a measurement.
{"material": "amorphous SiO₂/largely crystalline HfO₂ with an oxide layer of 75% Li and 25% Al", "family": "dipole layers between amorphous silica and largely crystalline hafnia", "design": {"dopant": "Al", "codopant": "Li", "share": 75}, "added_cations_1e14_per_cm2": {"Al": 1.81, "Li": 5.44}, "method": "Learned potentials made this structure. NEP89 quenched the two films, and PET-MAD relaxed them, and then, with every mass set to 25 u, melted the middle of the stack at 5000 K, held it at 3200 K for 4.5 ps, cooled it to 1400 K in 9 ps and then to 100 K, and relaxed it. r²SCAN at 500 eV (PAW, Γ point, dipole correction) then relaxed it for up to 12 steps, towards 0.12 eV/Å. Atoms tagged 0 stayed where the potentials put them, and those tagged 2 moved as one body. The undoped stacks' and crystalline oxides' values were calculated beforehand in the DFT code, with the same PAW files. A threshold shift is the vacuum step of a blank, which is the same stack with a layer of HfO₂, less this stack's.", "check_against_measurements": "This method missed its check: for six elements, differences between mean shifts were 0.32 V off, where 0.25 was allowed and predicting no change gives 0.44. That supports a large change's direction, and not its size. The other quantities are unchecked. Measured with Al alone, in other stacks: +40 mV for each 10¹⁴/cm² (Suarez-Segovia et al., IEEE Electron Device Letters), and +0.12 V for 0.56 nm of its oxide (Zheng et al., IEEE Transactions on Electron Devices, 2022). No measured shift was compared for Li.", "limits": "There is no silicon channel, gate metal or fixed charge, and the layer was put at the interface by hand. The potentials have no explicit long-range electrostatics. PET-MAD's energies favour large dipoles more than r²SCAN's do, so it probably exaggerates differences between layers. The slab's free faces can set its gap. The melt's height is fixed by an assumed volume for each oxide, which the added thickness mostly repeats.", "note": "This is one small glass. Its step scatters from glass to glass by 0.6 to 1.2 V, depending on the layer, so only the mean of many is a prediction. A state's shares are as the DFT code divides it among the atoms, and another division would give other shares.", "zero_of_the_shifts": "The blank only adds HfO₂ to HfO₂, which should shift nothing, yet its vacuum step lies 0.26 ± 0.05 V from that of the stack with no layer, for an unknown cause. So the zero of these shifts is unsure by about that much, and those from the blank were mostly more negative than the measured ones.", "threshold_shift_of_all_cells_V": {"mean": -0.633, "standard_error": 0.081, "cells": 126, "mean_from_the_stack_with_no_layer": -0.372}, "r2SCAN": {"vacuum_step_hafnia_less_silica_eV": -0.71, "slab_gap_eV": 4.319, "highest_filled_state_shares": {"O": 0.95, "Si": 0.02, "Hf": 0.03, "Li": 0.01, "Al": 0.0}, "lowest_empty_state_shares": {"O": 0.39, "Si": 0.0, "Hf": 0.61, "Li": 0.0, "Al": 0.0}, "threshold_shift_V": -0.783, "largest_force_left_eV_per_angstrom": 0.112, "dopants": {"Al": {"effective_coordination_number": 3.95, "oxygen_bond_angstrom": 1.775, "share_of_its_oxygens_on_Si": 0.14, "share_of_its_oxygens_on_Hf": 0.71}, "Li": {"effective_coordination_number": 2.76, "oxygen_bond_angstrom": 1.936, "share_of_its_oxygens_on_Si": 0.47, "share_of_its_oxygens_on_Hf": 0.6}}, "Si_O_Si_bridges": 45, "oxygens_on_one_Si": 6, "O_O_bonds": 0}, "HSE06_on_that_structure": {"vacuum_step_hafnia_less_silica_eV": -0.814, "slab_gap_eV": 5.374}, "structure_from_the_learned_potentials": {"cell_angstrom": [10.5, 10.5, 28.0], "elements": "O Si Si O O Si Si O O Si O O Si O O O O O Si O O O O O O O O O Si O O Si O O O Si Si O O O Si O O O Si O O Si O O Si Si Si O Si O O O O Si O O Si Si Si O Si Si O O O O Hf Hf O Hf Hf O O O Hf Hf O O O O O O O O O O Hf O O O Hf Hf Hf O O O O O O Hf O Hf O O O O O O O O O Hf Hf Hf O O O Hf O O O Hf O O Hf Hf Hf O O Hf O O Hf O O Hf O Hf O Li Al Li O O O Li Li Al Li O Li O", "tags": "10001011111010010011000010101010111011110000100001011100011010100010011012111211221212221212222112122111222112121122222121111112121121222211112211111111111111", "positions_angstrom": [[10.234, 0.108, 10.045], [2.773, 7.508, 6.225], [5.548, 6.995, 7.029], [3.584, 1.217, 7.97], [2.67, 1.897, 10.737], [3.217, 6.475, 8.735], [0.013, 5.038, 10.72], [8.091, 5.271, 17.029], [4.132, 10.274, 10.352], [4.766, 9.621, 11.753], [8.27, 2.541, 9.321], [2.497, 7.604, 7.824], [1.971, 2.005, 12.291], [8.548, 8.969, 6.067], [0.393, 4.509, 6.804], [10.15, 8.916, 12.095], [6.854, 7.806, 7.541], [10.115, 5.268, 9.167], [3.794, 1.244, 9.695], [5.199, 8.107, 11.633], [9.142, 8.653, 8.637], [6.147, 5.694, 6.267], [2.276, 0.732, 5.838], [8.913, 0.657, 7.604], [1.573, 4.639, 10.832], [10.33, 0.14, 5.46], [1.011, 0.658, 12.27], [8.212, 4.478, 7.511], [10.208, 10.469, 11.667], [4.796, 1.503, 5.688], [9.316, 4.059, 11.243], [2.027, 4.667, 6.757], [3.09, 6.665, 10.312], [8.792, 0.521, 12.25], [5.168, 2.118, 9.925], [0.05, 9.358, 9.058], [5.404, 3.698, 9.684], [3.008, 2.15, 13.562], [6.054, 0.064, 12.221], [1.99, 7.854, 12.392], [6.69, 4.342, 6.968], [7.545, 0.778, 5.344], [4.416, 7.71, 6.073], [2.776, 3.269, 6.348], [7.328, 0.756, 11.538], [5.593, 3.934, 8.11], [2.401, 5.958, 5.79], [9.656, 5.201, 7.619], [9.346, 6.672, 7.008], [7.279, 2.369, 11.742], [8.824, 0.057, 6.072], [3.065, 5.218, 11.142], [0.663, 7.825, 11.481], [0.912, 8.3, 9.939], [1.202, 10.078, 6.165], [2.55, 5.073, 8.246], [4.798, 6.534, 8.389], [10.381, 6.424, 11.532], [4.092, 4.397, 10.191], [6.364, 1.635, 6.101], [6.725, 4.402, 10.375], [6.475, 1.238, 7.683], [7.975, 3.384, 10.686], [3.366, 1.736, 6.454], [7.773, 1.135, 8.666], [0.888, 9.844, 7.756], [2.601, 8.683, 13.666], [8.456, 7.984, 7.333], [6.737, 3.186, 5.856], [3.748, 5.332, 12.54], [7.407, 0.244, 9.98], [1.851, 8.677, 5.572], [4.429, 3.602, 18.343], [4.532, 2.113, 22.23], [4.679, 4.893, 16.71], [6.966, 0.725, 17.216], [0.913, 8.559, 18.515], [2.78, 0.965, 22.655], [2.552, 4.917, 14.96], [0.352, 4.121, 16.516], [2.778, 10.031, 21.127], [6.284, 10.029, 21.125], [10.176, 6.992, 15.309], [4.531, 3.366, 20.649], [3.374, 7.612, 14.605], [6.283, 8.656, 22.595], [9.781, 8.655, 22.607], [8.042, 8.618, 20.644], [1.409, 9.413, 14.456], [2.779, 6.217, 22.656], [5.365, 1.938, 17.544], [4.531, 0.642, 20.84], [9.779, 4.776, 21.131], [8.031, 5.894, 20.836], [6.282, 0.964, 22.654], [8.954, 9.48, 14.583], [8.206, 8.424, 18.648], [4.531, 7.364, 22.227], [4.074, 0.39, 18.274], [1.023, 8.618, 20.644], [8.033, 3.368, 20.647], [9.796, 9.688, 19.114], [9.736, 7.203, 18.441], [2.648, 9.63, 18.986], [1.03, 0.645, 20.838], [2.778, 4.777, 21.134], [4.53, 5.891, 20.841], [3.092, 6.374, 16.209], [6.222, 4.432, 18.963], [6.282, 3.406, 22.602], [4.469, 7.386, 17.238], [8.033, 0.645, 20.835], [0.303, 1.561, 15.03], [3.11, 2.014, 18.843], [1.03, 3.367, 20.651], [2.777, 8.657, 22.595], [6.281, 6.216, 22.654], [8.033, 2.112, 22.229], [6.281, 4.778, 21.131], [6.181, 6.351, 16.905], [4.532, 8.616, 20.644], [2.756, 4.579, 18.905], [6.669, 7.192, 18.617], [1.369, 3.323, 14.811], [2.339, 2.592, 16.475], [6.398, 0.094, 15.405], [9.955, 4.404, 18.94], [8.033, 7.364, 22.227], [8.23, 2.191, 17.454], [9.777, 3.404, 22.605], [10.103, 5.908, 16.889], [1.253, 3.144, 18.279], [1.028, 7.365, 22.228], [3.42, 0.076, 16.468], [9.778, 6.212, 22.656], [9.781, 10.026, 21.129], [9.781, 0.961, 22.656], [1.028, 5.892, 20.84], [1.434, 0.65, 16.334], [6.74, 7.51, 15.43], [0.953, 3.178, 12.787], [8.11, 3.823, 18.454], [2.781, 3.406, 22.606], [1.03, 2.111, 22.233], [0.463, 9.35, 16.745], [5.494, 6.976, 10.302], [10.403, 8.71, 15.137], [4.839, 7.658, 19.055], [3.72, 9.751, 13.056], [6.105, 10.196, 18.822], [0.6, 1.355, 17.983], [4.497, 0.4, 14.796], [4.527, 6.937, 13.033], [7.428, 9.112, 15.323], [9.341, 0.781, 14.196], [7.994, 9.459, 17.012], [3.814, 4.006, 13.776], [1.533, 6.837, 17.401]]}, "structure_after_r2SCAN": {"cell_angstrom": [10.5, 10.5, 28.0], "elements": "O Si Si O O Si Si O O Si O O Si O O O O O Si O O O O O O O O O Si O O Si O O O Si Si O O O Si O O O Si O O Si O O Si Si Si O Si O O O O Si O O Si Si Si O Si Si O O O O Hf Hf O Hf Hf O O O Hf Hf O O O O O O O O O O Hf O O O Hf Hf Hf O O O O O O Hf O Hf O O O O O O O O O Hf Hf Hf O O O Hf O O O Hf O O Hf Hf Hf O O Hf O O Hf O O Hf O Hf O Li Al Li O O O Li Li Al Li O Li O", "tags": "10001011111010010011000010101010111011110000100001011100011010100010011012111211221212221212222112122111222112121122222121111112121121222211112211111111111111", "positions_angstrom": [[10.211, 0.11, 10.024], [2.773, 7.508, 6.225], [5.548, 6.995, 7.029], [3.584, 1.217, 7.97], [2.636, 1.839, 10.65], [3.217, 6.475, 8.735], [-0.02, 5.022, 10.725], [7.84, 4.917, 16.774], [4.134, 10.226, 10.335], [4.746, 9.558, 11.742], [8.253, 2.54, 9.32], [2.497, 7.604, 7.824], [1.951, 1.867, 12.192], [8.548, 8.969, 6.067], [0.393, 4.509, 6.804], [10.054, 8.868, 12.024], [6.854, 7.806, 7.541], [10.115, 5.268, 9.167], [3.8, 1.197, 9.671], [5.244, 8.062, 11.662], [9.142, 8.653, 8.637], [6.147, 5.694, 6.267], [2.276, 0.732, 5.838], [8.913, 0.657, 7.604], [1.557, 4.711, 10.909], [10.33, 0.14, 5.46], [1.068, 0.477, 12.187], [8.212, 4.478, 7.511], [10.179, 10.427, 11.645], [4.796, 1.503, 5.688], [9.286, 4.034, 11.232], [2.027, 4.667, 6.757], [3.144, 6.66, 10.311], [8.772, 0.499, 12.235], [5.155, 2.093, 9.919], [0.05, 9.358, 9.058], [5.368, 3.677, 9.68], [2.969, 2.022, 13.466], [6.01, 0.043, 12.2], [1.906, 7.725, 12.304], [6.69, 4.342, 6.968], [7.545, 0.778, 5.344], [4.416, 7.71, 6.073], [2.776, 3.269, 6.348], [7.297, 0.725, 11.528], [5.593, 3.934, 8.11], [2.401, 5.958, 5.79], [9.656, 5.201, 7.619], [9.346, 6.672, 7.008], [7.251, 2.336, 11.736], [8.824, 0.057, 6.072], [3.084, 5.234, 11.171], [0.568, 7.777, 11.429], [0.889, 8.262, 9.907], [1.202, 10.078, 6.165], [2.55, 5.073, 8.246], [4.798, 6.534, 8.389], [10.24, 6.408, 11.503], [4.046, 4.356, 10.188], [6.364, 1.635, 6.101], [6.687, 4.374, 10.384], [6.475, 1.238, 7.683], [7.94, 3.364, 10.692], [3.366, 1.736, 6.454], [7.773, 1.135, 8.666], [0.888, 9.844, 7.756], [2.511, 8.532, 13.583], [8.456, 7.984, 7.333], [6.737, 3.186, 5.856], [3.833, 5.317, 12.543], [7.397, 0.231, 9.967], [1.851, 8.677, 5.572], [4.146, 3.249, 18.09], [4.262, 1.732, 22.028], [4.446, 4.59, 16.468], [6.708, 0.381, 17.019], [0.647, 8.226, 18.318], [2.51, 0.583, 22.452], [2.312, 4.728, 14.775], [0.118, 3.827, 16.332], [2.508, 9.649, 20.925], [6.014, 9.648, 20.923], [9.961, 6.735, 15.11], [4.261, 2.985, 20.446], [3.251, 7.451, 14.522], [6.013, 8.275, 22.393], [9.511, 8.274, 22.404], [7.772, 8.237, 20.441], [1.251, 9.194, 14.34], [2.509, 5.836, 22.453], [5.12, 1.573, 17.377], [4.261, 0.26, 20.637], [9.509, 4.394, 20.929], [7.761, 5.513, 20.633], [6.012, 0.583, 22.451], [8.74, 9.199, 14.409], [7.935, 8.108, 18.448], [4.261, 6.982, 22.025], [3.834, 0.042, 18.128], [0.753, 8.236, 20.441], [7.763, 2.987, 20.444], [9.527, 9.35, 18.908], [9.452, 6.881, 18.193], [2.374, 9.294, 18.777], [0.76, 0.264, 20.636], [2.508, 4.396, 20.931], [4.26, 5.51, 20.638], [2.861, 6.145, 16.043], [5.944, 4.052, 18.746], [6.012, 3.024, 22.399], [4.27, 7.072, 17.082], [7.763, 0.263, 20.633], [0.155, 1.298, 14.835], [2.85, 1.653, 18.667], [0.76, 2.985, 20.449], [2.507, 8.276, 22.393], [6.011, 5.835, 22.452], [7.763, 1.73, 22.026], [6.011, 4.396, 20.928], [5.95, 6.029, 16.646], [4.262, 8.235, 20.441], [2.504, 4.241, 18.706], [6.475, 6.794, 18.373], [1.207, 3.088, 14.689], [2.169, 2.345, 16.343], [6.184, -0.189, 15.192], [9.673, 4.052, 18.738], [7.762, 6.982, 22.024], [7.954, 1.863, 17.216], [9.507, 3.022, 22.403], [9.84, 5.61, 16.657], [0.976, 2.839, 18.137], [0.758, 6.983, 22.026], [3.212, -0.204, 16.299], [9.508, 5.831, 22.453], [9.511, 9.644, 20.926], [9.511, 0.579, 22.454], [0.758, 5.511, 20.637], [1.233, 0.374, 16.169], [6.444, 7.205, 15.132], [0.872, 2.989, 12.646], [7.829, 3.483, 18.23], [2.511, 3.025, 22.404], [0.76, 1.729, 22.031], [0.243, 9.077, 16.57], [5.462, 6.889, 10.353], [10.209, 8.457, 14.957], [4.676, 7.308, 18.862], [3.637, 9.625, 13.008], [5.885, 9.814, 18.643], [0.325, 1.073, 17.774], [4.295, 0.294, 14.657], [4.734, 6.872, 13.172], [7.187, 8.807, 15.085], [9.072, 0.548, 14.202], [7.717, 9.098, 16.784], [3.711, 3.896, 13.725], [1.284, 6.532, 17.218]]}, "run_times": ["melt and quench of 2 cells with the learned potential PET-MAD, 64 runs (158 atoms): 1,994 to 8,509 s each on 4 vCPUs (AMD EPYC, Intel Xeon).", "r²SCAN relaxation, 126 runs (158 atoms): 89 to 1,089 s each on 16 vCPUs (AMD EPYC, Intel Xeon).", "HSE06 single point, 4 runs (158 atoms): 384 to 628 s each on 16 vCPUs (AMD EPYC, Intel Xeon)."]}